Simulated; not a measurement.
{"formula": "Cs2YPuSe4", "space_group": "P2/m", "property": "effective masses", "method": {"name": "r²SCAN+rVV10 without spin–orbit coupling or phonons, as the bare bands' conductivity masses, averaged over each edge's carriers at 300 K", "program": "The DFT code and BoltzTraP2 26.3.1", "known_error": "We have no test on magnets or on bands as narrow as its electrons', whose masses depend strongly on the functional, and whose real carriers often hop as small polarons."}, "notes": ["A carrier's mass is the harmonic mean over directions.", "The distance to the next band is the least at one k-point, among the states within 0.1 eV of the edge.", "A density-of-states mass is that of one band with both spins which would hold as many carriers.", "The moments are held in their order, which a real crystal may have lost at 300 K. Another order, even of nearly the same energy, can halve or double a heavy mass.", "Values are capped at 50 mₑ. A heavier mass is only rough, and the interpolation's noise can make it far too light.", "In reality an actinide's 5f bands are much changed by spin–orbit coupling and by correlation, which are left out, so the figures for any edge that is made of them are only a rough guide.", "Coordinates of k are in the reciprocal axes of the conventional cell.", "The remaining notes are on the crystal's structure and ground state.", "A partly filled 5f shell has several states in r²SCAN, and a calculation can end in one that is up to 0.1 eV per atom above the lowest, with another gap and another ranking of the magnetic orders.", "r²SCAN puts the filled 5f levels of plutonium too high and the empty ones too low, so the real gap may be much wider than r²SCAN's.", "r²SCAN+rVV10 can choose the wrong magnetic order, or give one to a crystal that really has none."], "caution": "Some of these results are doubtful; see the notes after them.", "structure": {"cell": {"a": 7.383, "b": 4.289, "c": 8.656, "beta": 106.56}, "sites": [["Cs", "1a", 0, 0, 0], ["Cs", "1e", 0.5, 0.5, 0], ["Y", "1f", 0, 0.5, 0.5], ["Pu", "1g", 0.5, 0, 0.5], ["Se", "2m", 0.2245, 0, 0.6871], ["Se", "2n", 0.2661, 0.5, 0.312]], "relaxed_in": "r²SCAN+rVV10", "starting_structure": "a calculated one from the Alexandria database"}, "values": {"electron_mass_mₑ": 9.9, "electron_masses_by_direction_mₑ": {"along b": 3.6, "at 2° from [101]": 49, "at 12° from [10−1]": "over 50"}, "electron_density_of_states_mass_mₑ": 6.8, "effective_density_of_conduction_states_at_300_K_per_cm3": 4.4e+20, "conduction_bottom_at": "zone-boundary point k = (0.5, 0.5, 0)", "distance_to_the_next_conduction_band_of_its_spin_eV": 0.14, "distance_to_the_conduction_bottom_of_the_other_spin_eV": 0.6, "hole_mass_mₑ": 0.74, "hole_masses_by_direction_mₑ": {"along b": 0.32, "at 8° from a": 1.3, "at 8° from the normal to the ab plane": 6.3}, "hole_density_of_states_mass_mₑ": 0.69, "effective_density_of_valence_states_at_300_K_per_cm3": 1.4e+19, "valence_top_at": "Γ", "distance_to_the_next_valence_band_of_its_spin_eV": 0.19, "distance_to_the_valence_top_of_the_other_spin_eV": 1.22}, "ground_state": {"method": "r²SCAN+rVV10", "program": "dft", "energy_above_hull_meV_per_atom": 4, "magnetic_order": "ferromagnetic", "kind_of_order_is_decided_in_this_method": false}, "notes_on_the_results": {"notes": ["Electrons, whose edge lies at the zone-boundary point k = (0.5, 0.5, 0): 3.65 mₑ along b, 49.2 at 2° from [101] and 130 at 12° from [10−1], with a harmonic mean of 9.92. Their density-of-states mass, that of one band with both spins which would hold as many carriers as all their valleys do, is 6.77 mₑ. At the edge's own wavevector, the next band of its spin lies 0.23 eV higher. Among the states within 0.1 eV of the edge, that vertical distance falls to about 0.14 eV. The other spin's edge lies about 0.60 eV higher.", "HSE06 puts the conduction bottom at zone-boundary point k = (0.5, 0.5, −0.5), so the electrons' masses may differ from these.", "The gap of these bands, 0.63 eV, is well under HSE06's, 1.85, so their edges may be other states than the real ones, or have other shapes.", "The remaining notes are on the crystal's structure and ground state.", "The ground state's moments on plutonium are the spins alone, without the orbital moments that spin–orbit coupling brings. The real moments on plutonium, and their order, may be quite different, or they may vanish.", "The magnetic order is undecided, since the lowest states are too close to rank with confidence.", "The gap depends on the order: in r²SCAN+rVV10 and on the same k-points, another state, with opposed spins and no net moment, has a gap that is 0.39 eV wider."]}, "run_times": {"this_property": ["r²SCAN+rVV10 single point with band energies, 6 runs (8 atoms, 144 k-points, spin-polarised): from 38 s (bands at 257 k-points) to 2.2 min (bands at 295 k-points) on 16 vCPUs, summing to 8.8 min.", "BoltzTraP2, band interpolation and Boltzmann transport (8 atoms, 7 bands, 660 irreducible k-points): 41 s on 4 vCPUs (AMD EPYC).", "Together these used 2.4 vCPU-hours."]}}